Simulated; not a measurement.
{"material": "amorphous Al₀.₆Mg₀.₄O₁.₃ on Si", "family": "amorphous insulators on silicon, germanium and other cubic channels", "design": {"channel": "Si", "host": "Al", "guest": "Mg", "share": 0.4, "nitrogen": 0}, "what": "one periodic stack of amorphous Al₀.₆Mg₀.₄O₁.₃ and Si(001), with two interfaces", "formula": "Al36Mg24O94Si88", "method": "A stack is periodic, with two abrupt interfaces on Si(001), and has no native oxide, interlayer, hydrogen or fixed charge. The insulator has just enough extra anions to take the electrons of the faces' cut bonds. The insulator was melted and quenched between the faces by the learned potential PET-MAD, with every mass set to 25 u, under restraints that keep the channel whole, its back bonds free of anions, the anions apart and the film unpolarised. Then r²SCAN relaxed it for up to about eight steps at one k-point, with the channel's inner planes held, and lined up the two sides by the potentials at their atoms. The insulator's edges are medians over 6 cells of the glass alone, which PET-MAD quenched and r²SCAN relaxed. They are from PBE0 with 1/ε∞ of exact exchange, in one snapshot of PET-MAD's zero-point and 300 K vibrations. The channel's edges are HSE06's at r²SCAN's lattice, with the valence edge raised as spin–orbit coupling raises r²SCAN's. The code is our DFT code, but for the channel's lattice and spin–orbit shift and the glass's ε∞, which are VASP's.", "check_against_measurements": {"summary": "This method failed its check, against internal photoemission from one group on 12 channels and photoemission from seven groups on silicon. Between channels, a change in the insulator's conduction edge over the channel's valence edge was 0.68 eV off (root mean square), where 0.5 was allowed and predicting no change gives 0.70. A change of insulator was 0.69 eV off for electrons, against 0.64, and 0.87 for holes, against 0.92. Without silica, both were about twice as far off as predicting no change. Against internal photoemission, the conduction edges of insulators other than silica lay 0.5 eV too low on silicon, on average, and 0.5 eV too high on germanium. Barriers for holes were 0.7 eV too high on average, and Al₂O₃'s and HfO₂'s on silicon 0.9 to 2.3 eV too high. Nine of the alloy channels weren't compared, SiGe among them. The channel's gap, which the barrier for electrons subtracts, is unchecked, as are the density, the permittivity and the bonds.", "properties": {}}, "caveats": ["The potential feels no long-range field, and it sets where the ions near the interface end up, and so the interface's dipole. Melting eight pairs again in r²SCAN moved their mean barriers by up to 0.7 eV, and the standard errors leave that out.", "A stack has a gap if r²SCAN gives it over 0.3 eV at its one k-point. The others are averaged in, and the mean is unsound if they are the majority.", "By our own rule, a cell is partly crystallised if its cations' strongest Bragg peak is over half a perfect crystal's. Glassy ones have 0.15 to 0.4 of it, and some lie between.", "The hybrid's gaps of these glasses can miss those of real films by about 2 eV either way. Silica's is 9.9 eV against a measured 8.9 (Afanas'ev and Stesmans, 2000)."], "why_null": "On silicon, melts by this potential put the conduction edges of Al₂O₃, AlN and ZrO₂ 0.9 to 1.7 eV below those from internal photoemission, so such melts' barriers are left null where the cations are mostly Al or mostly Zr.", "against_photoemission": "This very pair wasn't compared. In the check's Al₂O₃ on Si, the insulator's conduction edge over the channel's valence edge is 1.37 eV below the median of 4 series of measurements (whose values span 0.6 eV), and the barrier for holes is 1.87 eV above the median of 6 series of measurements (whose values span 1.0 eV). This design may miss by another amount.", "this_stack": {"electron_barrier_ev": null, "hole_barrier_ev": null, "r2scan_gap_at_one_k_point_ev": 1.273}, "mean_of_all_stacks": {"electron_barrier_ev": null, "hole_barrier_ev": null, "percent_with_a_gap": 90.0}, "partly_crystallised": false, "strongest_bragg_peak_of_the_cations": 0.259, "mean_atom_of_the_channel_faces": {"bonds_to_insulator_anions": 2.0, "bonds_to_insulator_cations": 0.125, "bonds_along_the_face": 0.0, "share_with_under_four_bonds": 0.0}, "largest_force_left_ev_angstrom": 0.088, "quench_ps": 14.1, "structure_from_learned_potential": {"lattice_angstrom": [[10.88, 0.0, 0.0], [0.0, 10.88, 0.0], [0.0, 0.0, 31.644]], "sites_fractional": [["Si", 0.0365, 0.0184, 0.4252], ["Si", 0.2416, 0.2326, 0.4275], ["Si", 0.9751, 0.4714, 0.4266], ["Si", 0.2577, 0.7643, 0.4326], ["Si", 0.4651, 0.9763, 0.4338], ["Si", 0.7646, 0.2692, 0.4284], ["Si", 0.543, 0.5085, 0.439], ["Si", 0.7327, 0.7271, 0.4253], ["Si", 0.1258, 0.3716, 0.3863], ["Si", 0.3775, 0.1194, 0.3861], ["Si", 0.1326, 0.871, 0.3838], ["Si", 0.3781, 0.6135, 0.3964], ["Si", 0.6283, 0.378, 0.3858], ["Si", 0.8744, 0.1201, 0.3893], ["Si", 0.6156, 0.8746, 0.3898], ["Si", 0.8744, 0.6192, 0.3843], ["Si", 0.9979, 0.2461, 0.3441], ["Si", 0.2529, 0.0004, 0.3419], ["Si", 0.9993, 0.749, 0.3435], ["Si", 0.2533, 0.5013, 0.3465], ["Si", 0.5007, 0.2503, 0.3446], ["Si", 0.7465, 0.9972, 0.346], ["Si", 0.494, 0.7441, 0.3469], ["Si", 0.7486, 0.4997, 0.3416], ["Si", 0.125, 0.125, 0.3008], ["Si", 0.375, 0.375, 0.3008], ["Si", 0.125, 0.625, 0.3008], ["Si", 0.375, 0.875, 0.3008], ["Si", 0.625, 0.125, 0.3008], ["Si", 0.875, 0.375, 0.3008], ["Si", 0.625, 0.625, 0.3008], ["Si", 0.875, 0.875, 0.3008], ["Si", 0.0, 0.0, 0.2579], ["Si", 0.25, 0.25, 0.2579], ["Si", 0.0, 0.5, 0.2579], ["Si", 0.25, 0.75, 0.2579], ["Si", 0.5, 0.0, 0.2579], ["Si", 0.75, 0.25, 0.2579], ["Si", 0.5, 0.5, 0.2579], ["Si", 0.75, 0.75, 0.2579], ["Si", 0.125, 0.375, 0.2149], ["Si", 0.375, 0.125, 0.2149], ["Si", 0.125, 0.875, 0.2149], ["Si", 0.375, 0.625, 0.2149], ["Si", 0.625, 0.375, 0.2149], ["Si", 0.875, 0.125, 0.2149], ["Si", 0.625, 0.875, 0.2149], ["Si", 0.875, 0.625, 0.2149], ["Si", 0.0, 0.25, 0.1719], ["Si", 0.25, 0.0, 0.1719], ["Si", 0.0, 0.75, 0.1719], ["Si", 0.25, 0.5, 0.1719], ["Si", 0.5, 0.25, 0.1719], ["Si", 0.75, 0.0, 0.1719], ["Si", 0.5, 0.75, 0.1719], ["Si", 0.75, 0.5, 0.1719], ["Si", 0.125, 0.125, 0.1289], ["Si", 0.375, 0.375, 0.1289], ["Si", 0.125, 0.625, 0.1289], ["Si", 0.375, 0.875, 0.1289], ["Si", 0.625, 0.125, 0.1289], ["Si", 0.875, 0.375, 0.1289], ["Si", 0.625, 0.625, 0.1289], ["Si", 0.875, 0.875, 0.1289], ["Si", 0.0014, 0.001, 0.0832], ["Si", 0.2519, 0.2491, 0.0849], ["Si", 0.0046, 0.4954, 0.0887], ["Si", 0.2492, 0.7553, 0.0858], ["Si", 0.4979, 0.0019, 0.0879], ["Si", 0.7492, 0.2528, 0.0837], ["Si", 0.5027, 0.5009, 0.0829], ["Si", 0.7513, 0.7489, 0.0866], ["Si", 0.1304, 0.3816, 0.0432], ["Si", 0.3824, 0.1268, 0.0427], ["Si", 0.1287, 0.8772, 0.0391], ["Si", 0.3804, 0.6387, 0.0426], ["Si", 0.6304, 0.3789, 0.0368], ["Si", 0.8736, 0.1255, 0.0394], ["Si", 0.6241, 0.8786, 0.0467], ["Si", 0.8846, 0.6218, 0.0477], ["Si", 0.9882, 0.2737, 0.0014], ["Si", 0.2827, 0.9829, 0.9989], ["Si", 0.0133, 0.7277, 0.0012], ["Si", 0.2316, 0.5378, 0.0029], ["Si", 0.5205, 0.2296, 0.9962], ["Si", 0.7198, 0.0153, 0.0007], ["Si", 0.4965, 0.777, 0.9981], ["Si", 0.7834, 0.4971, 0.9986], ["Mg", 0.4237, 0.4164, 0.7524], ["Al", 0.9772, 0.189, 0.8511], ["O", 0.769, 0.3317, 0.5443], ["O", 0.5924, 0.0693, 0.8096], ["O", 0.8868, 0.3857, 0.9779], ["O", 0.8521, 0.7171, 0.713], ["O", 0.5406, 0.7416, 0.6021], ["Al", 0.2036, 0.0124, 0.839], ["O", 0.1542, 0.3231, 0.632], ["Mg", 0.3993, 0.1132, 0.5252], ["Mg", 0.4785, 0.823, 0.6524], ["O", 0.4462, 0.4804, 0.8912], ["Al", 0.9227, 0.8192, 0.6681], ["O", 0.2427, 0.3272, 0.8987], ["O", 0.0292, 0.5318, 0.4683], ["Al", 0.6866, 0.7415, 0.7309], ["Al", 0.2421, 0.586, 0.7924], ["O", 0.4556, 0.1982, 0.6332], ["O", 0.7658, 0.7847, 0.8947], ["Mg", 0.5457, 0.1923, 0.6906], ["Al", 0.7521, 0.731, 0.5206], ["Al", 0.8843, 0.9128, 0.4942], ["O", 0.795, 0.1233, 0.7518], ["O", 0.7886, 0.1093, 0.5971], ["O", 0.6844, 0.2363, 0.4695], ["Al", 0.9868, 0.7438, 0.5736], ["Al", 0.6348, 0.3273, 0.512], ["O", 0.3467, 0.9458, 0.6282], ["O", 0.3953, 0.8848, 0.9832], ["O", 0.8801, 0.2859, 0.8843], ["O", 0.5918, 0.9872, 0.6487], ["Al", 0.7467, 0.6838, 0.8506], ["Al", 0.835, 0.9748, 0.7377], ["Al", 0.1433, 0.23, 0.5854], ["O", 0.0052, 0.2633, 0.6884], ["Mg", 0.3502, 0.3708, 0.5242], ["O", 0.5015, 0.0007, 0.5641], ["O", 0.2618, 0.4343, 0.814], ["Mg", 0.9753, 0.7363, 0.7692], ["O", 0.9524, 0.9128, 0.7669], ["Al", 0.7408, 0.1503, 0.8032], ["O", 0.8043, 0.0424, 0.505], ["Mg", 0.2089, 0.9735, 0.5877], ["O", 0.6605, 0.6342, 0.7708], ["O", 0.8731, 0.3689, 0.4415], ["Al", 0.7644, 0.7503, 0.9496], ["O", 0.0212, 0.5396, 0.6782], ["Mg", 0.8634, 0.1673, 0.5433], ["O", 0.359, 0.8709, 0.446], ["O", 0.1243, 0.6434, 0.7594], ["O", 0.2331, 0.0998, 0.7927], ["O", 0.1228, 0.0959, 0.6195], ["O", 0.4495, 0.2763, 0.9546], ["O", 0.1204, 0.6288, 0.9871], ["Mg", 0.225, 0.92, 0.6759], ["Al", 0.4907, 0.3221, 0.5976], ["O", 0.4079, 0.4451, 0.5806], ["O", 0.3099, 0.2812, 0.7512], ["O", 0.0414, 0.2414, 0.9531], ["Mg", 0.1535, 0.6692, 0.6991], ["Mg", 0.3875, 0.9414, 0.9168], ["O", 0.8923, 0.7334, 0.8265], ["O", 0.3682, 0.7708, 0.5411], ["O", 0.0192, 0.9497, 0.4703], ["Al", 0.66, 0.4309, 0.6758], ["O", 0.5865, 0.6898, 0.8501], ["O", 0.7235, 0.1996, 0.6725], ["O", 0.3387, 0.7739, 0.9003], ["O", 0.6287, 0.8309, 0.5238], ["Mg", 0.7647, 0.2862, 0.6091], ["O", 0.562, 0.3722, 0.7156], ["O", 0.4619, 0.0671, 0.7336], ["Mg", 0.6363, 0.0149, 0.5172], ["O", 0.8574, 0.0816, 0.8357], ["O", 0.185, 0.7372, 0.4796], ["Al", 0.4824, 0.1122, 0.8547], ["Al", 0.1303, 0.1827, 0.6665], ["Al", 0.549, 0.9635, 0.7667], ["O", 0.1303, 0.1305, 0.4415], ["Al", 0.0202, 0.3941, 0.6526], ["O", 0.6401, 0.6245, 0.4476], ["O", 0.3519, 0.6741, 0.8217], ["O", 0.4737, 0.8186, 0.7721], ["O", 0.0342, 0.2168, 0.5447], ["Al", 0.4926, 0.3841, 0.8491], ["O", 0.9265, 0.7628, 0.9623], ["O", 0.8436, 0.96, 0.6797], ["O", 0.5008, 0.0405, 0.4779], ["O", 0.3705, 0.5868, 0.7495], ["O", 0.3348, 0.0407, 0.8673], ["Mg", 0.158, 0.1498, 0.5059], ["O", 0.0931, 0.2929, 0.8314], ["Al", 0.1608, 0.4296, 0.8627], ["Mg", 0.9715, 0.6037, 0.8642], ["O", 0.5327, 0.439, 0.4849], ["O", 0.5254, 0.4706, 0.8031], ["O", 0.6925, 0.8986, 0.7481], ["Mg", 0.8787, 0.4758, 0.5589], ["O", 0.0364, 0.4701, 0.899], ["O", 0.149, 0.8608, 0.8374], ["O", 0.0767, 0.821, 0.6775], ["Al", 0.4206, 0.7278, 0.7287], ["O", 0.7977, 0.5274, 0.858], ["Al", 0.2324, 0.8376, 0.522], ["O", 0.8032, 0.7837, 0.4676], ["Mg", 0.6987, 0.952, 0.9017], ["O", 0.1287, 0.8218, 0.5666], ["Al", 0.9584, 0.36, 0.9258], ["O", 0.2158, 0.0872, 0.6999], ["O", 0.9017, 0.4011, 0.6165], ["O", 0.5724, 0.7399, 0.955], ["O", 0.261, 0.525, 0.5193], ["O", 0.5577, 0.7342, 0.6983], ["O", 0.2474, 0.9973, 0.525], ["O", 0.8894, 0.7465, 0.6201], ["O", 0.3061, 0.493, 0.9629], ["O", 0.5467, 0.0258, 0.8958], ["O", 0.8859, 0.8161, 0.538], ["O", 0.7544, 0.5849, 0.9592], ["Al", 0.8631, 0.5636, 0.6889], ["Mg", 0.3691, 0.6013, 0.5613], ["Al", 0.5059, 0.834, 0.5587], ["Al", 0.7419, 0.0547, 0.646], ["O", 0.1474, 0.6051, 0.8486], ["O", 0.2769, 0.2197, 0.5558], ["Al", 0.1232, 0.5875, 0.507], ["Mg", 0.9598, 0.9139, 0.8297], ["O", 0.7657, 0.3136, 0.8028], ["O", 0.749, 0.9268, 0.9603], ["O", 0.7235, 0.5753, 0.6609], ["Mg", 0.8454, 0.2545, 0.7147], ["Al", 0.5091, 0.6472, 0.8036], ["Mg", 0.1833, 0.1616, 0.9171], ["Al", 0.2545, 0.27, 0.8058], ["Mg", 0.7029, 0.6619, 0.6086], ["O", 0.2513, 0.0367, 0.9527], ["O", 0.0208, 0.5986, 0.5509], ["Mg", 0.4812, 0.6609, 0.9017], ["O", 0.5224, 0.2547, 0.5443], ["O", 0.0815, 0.0782, 0.8701], ["O", 0.751, 0.6043, 0.5523], ["Mg", 0.6822, 0.4474, 0.7677], ["O", 0.3154, 0.7714, 0.691], ["O", 0.626, 0.125, 0.9845], ["O", 0.6196, 0.3796, 0.6254], ["Al", 0.4709, 0.0461, 0.6171], ["Al", 0.3091, 0.1224, 0.7429], ["O", 0.406, 0.2497, 0.8344], ["Al", 0.3659, 0.3896, 0.9281], ["O", 0.7976, 0.4314, 0.715], ["Al", 0.76, 0.3692, 0.8563], ["Al", 0.2458, 0.7401, 0.8577], ["O", 0.2926, 0.259, 0.4749], ["O", 0.6199, 0.302, 0.8683]]}, "structure_after_r2scan": {"lattice_angstrom": [[10.88, 0.0, 0.0], [0.0, 10.88, 0.0], [0.0, 0.0, 31.644]], "sites_fractional": [["Si", 0.0311, 0.0148, 0.4268], ["Si", 0.236, 0.2299, 0.4265], ["Si", 0.9759, 0.4697, 0.4251], ["Si", 0.2541, 0.7657, 0.4313], ["Si", 0.4614, 0.9765, 0.4336], ["Si", 0.7645, 0.2709, 0.4281], ["Si", 0.5375, 0.5077, 0.4371], ["Si", 0.7299, 0.7252, 0.4277], ["Si", 0.1237, 0.3691, 0.3849], ["Si", 0.3752, 0.1189, 0.386], ["Si", 0.1285, 0.872, 0.3835], ["Si", 0.3744, 0.6129, 0.3962], ["Si", 0.6267, 0.3772, 0.3854], ["Si", 0.8715, 0.118, 0.3899], ["Si", 0.6148, 0.8733, 0.3912], ["Si", 0.8731, 0.6211, 0.3856], ["Si", 0.9955, 0.243, 0.3438], ["Si", 0.2512, 0.9996, 0.3417], ["Si", 0.9973, 0.7481, 0.3433], ["Si", 0.2518, 0.5, 0.3458], ["Si", 0.4995, 0.2494, 0.3442], ["Si", 0.7448, 0.9955, 0.346], ["Si", 0.4939, 0.7437, 0.3471], ["Si", 0.7487, 0.5004, 0.3419], ["Si", 0.125, 0.125, 0.3008], ["Si", 0.375, 0.375, 0.3008], ["Si", 0.125, 0.625, 0.3008], ["Si", 0.375, 0.875, 0.3008], ["Si", 0.625, 0.125, 0.3008], ["Si", 0.875, 0.375, 0.3008], ["Si", 0.625, 0.625, 0.3008], ["Si", 0.875, 0.875, 0.3008], ["Si", 0.0, 0.0, 0.2579], ["Si", 0.25, 0.25, 0.2579], ["Si", 0.0, 0.5, 0.2579], ["Si", 0.25, 0.75, 0.2579], ["Si", 0.5, 0.0, 0.2579], ["Si", 0.75, 0.25, 0.2579], ["Si", 0.5, 0.5, 0.2579], ["Si", 0.75, 0.75, 0.2579], ["Si", 0.125, 0.375, 0.2149], ["Si", 0.375, 0.125, 0.2149], ["Si", 0.125, 0.875, 0.2149], ["Si", 0.375, 0.625, 0.2149], ["Si", 0.625, 0.375, 0.2149], ["Si", 0.875, 0.125, 0.2149], ["Si", 0.625, 0.875, 0.2149], ["Si", 0.875, 0.625, 0.2149], ["Si", 0.0, 0.25, 0.1719], ["Si", 0.25, 0.0, 0.1719], ["Si", 0.0, 0.75, 0.1719], ["Si", 0.25, 0.5, 0.1719], ["Si", 0.5, 0.25, 0.1719], ["Si", 0.75, 0.0, 0.1719], ["Si", 0.5, 0.75, 0.1719], ["Si", 0.75, 0.5, 0.1719], ["Si", 0.125, 0.125, 0.1289], ["Si", 0.375, 0.375, 0.1289], ["Si", 0.125, 0.625, 0.1289], ["Si", 0.375, 0.875, 0.1289], ["Si", 0.625, 0.125, 0.1289], ["Si", 0.875, 0.375, 0.1289], ["Si", 0.625, 0.625, 0.1289], ["Si", 0.875, 0.875, 0.1289], ["Si", 0.0015, 0.0013, 0.083], ["Si", 0.2504, 0.2502, 0.0849], ["Si", 0.0043, 0.4957, 0.0885], ["Si", 0.2483, 0.7567, 0.0853], ["Si", 0.497, 0.0022, 0.0878], ["Si", 0.7484, 0.2531, 0.084], ["Si", 0.5013, 0.5018, 0.0833], ["Si", 0.7511, 0.7488, 0.0868], ["Si", 0.1304, 0.3832, 0.0423], ["Si", 0.38, 0.1275, 0.0428], ["Si", 0.1274, 0.8786, 0.0377], ["Si", 0.3797, 0.6392, 0.0424], ["Si", 0.6282, 0.3792, 0.0374], ["Si", 0.8716, 0.1256, 0.0393], ["Si", 0.6236, 0.8778, 0.0468], ["Si", 0.8829, 0.6218, 0.0479], ["Si", 0.9838, 0.277, 0.0018], ["Si", 0.284, 0.9851, 0.9977], ["Si", 0.0105, 0.7269, 0.0011], ["Si", 0.231, 0.5405, 0.002], ["Si", 0.5182, 0.2302, 0.997], ["Si", 0.717, 0.0156, 0.0008], ["Si", 0.4953, 0.7787, 0.998], ["Si", 0.7796, 0.4975, 0.9994], ["Mg", 0.4181, 0.4223, 0.7523], ["Al", 0.982, 0.1928, 0.8502], ["O", 0.7639, 0.3359, 0.546], ["O", 0.5971, 0.0721, 0.8064], ["O", 0.8822, 0.3871, 0.9783], ["O", 0.8389, 0.7162, 0.7052], ["O", 0.4901, 0.7225, 0.596], ["Al", 0.2046, 0.0187, 0.8387], ["O", 0.1462, 0.3318, 0.632], ["Mg", 0.3904, 0.1205, 0.5234], ["Mg", 0.4646, 0.814, 0.6487], ["O", 0.4492, 0.4801, 0.8903], ["Al", 0.9189, 0.8204, 0.6677], ["O", 0.2416, 0.3339, 0.8992], ["O", 0.0388, 0.5233, 0.4663], ["Al", 0.6794, 0.7403, 0.7246], ["Al", 0.2369, 0.5931, 0.7931], ["O", 0.4484, 0.2003, 0.6309], ["O", 0.7611, 0.7811, 0.8946], ["Mg", 0.5358, 0.2041, 0.6892], ["Al", 0.7369, 0.7317, 0.5259], ["Al", 0.8763, 0.9078, 0.4973], ["O", 0.7959, 0.1231, 0.7484], ["O", 0.7839, 0.1145, 0.5958], ["O", 0.6877, 0.2408, 0.4703], ["Al", 0.9814, 0.7396, 0.5742], ["Al", 0.6326, 0.3315, 0.5116], ["O", 0.336, 0.9465, 0.6278], ["O", 0.3961, 0.8873, 0.983], ["O", 0.8785, 0.2859, 0.8827], ["O", 0.5847, 0.9785, 0.6435], ["Al", 0.7418, 0.6828, 0.8499], ["Al", 0.8265, 0.9736, 0.7333], ["Al", 0.1433, 0.2414, 0.5849], ["O", 0.9944, 0.2653, 0.6863], ["Mg", 0.3548, 0.3849, 0.5194], ["O", 0.4846, 0.0038, 0.563], ["O", 0.2614, 0.4417, 0.8146], ["Mg", 0.9546, 0.7206, 0.7642], ["O", 0.9397, 0.8998, 0.7612], ["Al", 0.7468, 0.1514, 0.8001], ["O", 0.799, 0.0405, 0.5065], ["Mg", 0.1973, 0.9729, 0.5875], ["O", 0.6514, 0.6389, 0.7666], ["O", 0.873, 0.3697, 0.4414], ["Al", 0.7594, 0.7481, 0.9496], ["O", 0.0201, 0.5494, 0.6765], ["Mg", 0.8591, 0.1718, 0.5424], ["O", 0.3518, 0.8745, 0.4461], ["O", 0.1185, 0.6461, 0.7595], ["O", 0.2237, 0.1076, 0.7918], ["O", 0.1206, 0.1052, 0.6173], ["O", 0.4475, 0.2804, 0.9557], ["O", 0.1182, 0.6296, 0.9864], ["Mg", 0.2211, 0.9245, 0.6772], ["Al", 0.4829, 0.3213, 0.5943], ["O", 0.4402, 0.4681, 0.5764], ["O", 0.3022, 0.2893, 0.7507], ["O", 0.0362, 0.2449, 0.9534], ["Mg", 0.1437, 0.6748, 0.6986], ["Mg", 0.3911, 0.9457, 0.9144], ["O", 0.8853, 0.7306, 0.8244], ["O", 0.3497, 0.7841, 0.5343], ["O", 0.0109, 0.9438, 0.4717], ["Al", 0.6504, 0.4444, 0.6751], ["O", 0.5825, 0.6902, 0.8475], ["O", 0.7111, 0.1954, 0.6704], ["O", 0.3355, 0.7777, 0.9007], ["O", 0.6166, 0.8342, 0.5262], ["Mg", 0.7596, 0.2887, 0.6112], ["O", 0.5494, 0.3795, 0.7129], ["O", 0.455, 0.0767, 0.732], ["Mg", 0.6289, 0.0178, 0.5187], ["O", 0.8696, 0.0844, 0.8311], ["O", 0.1746, 0.7391, 0.4771], ["Al", 0.4881, 0.1134, 0.8517], ["Al", 0.1216, 0.1867, 0.6652], ["Al", 0.5446, 0.9691, 0.7633], ["O", 0.1237, 0.1298, 0.4425], ["Al", 0.0155, 0.4022, 0.6551], ["O", 0.6349, 0.6213, 0.4472], ["O", 0.3479, 0.681, 0.8221], ["O", 0.4628, 0.8301, 0.7698], ["O", 0.0296, 0.2303, 0.5455], ["Al", 0.4917, 0.3841, 0.8477], ["O", 0.9213, 0.7597, 0.9624], ["O", 0.8372, 0.9606, 0.6753], ["O", 0.4958, 0.0427, 0.4776], ["O", 0.3726, 0.595, 0.7516], ["O", 0.3479, 0.0278, 0.8604], ["Mg", 0.1504, 0.1665, 0.5056], ["O", 0.0908, 0.3031, 0.8302], ["Al", 0.1586, 0.4358, 0.8632], ["Mg", 0.9671, 0.6073, 0.8646], ["O", 0.5241, 0.4375, 0.4835], ["O", 0.5252, 0.4709, 0.8019], ["O", 0.6829, 0.9, 0.7423], ["Mg", 0.8658, 0.4833, 0.5593], ["O", 0.0317, 0.4726, 0.899], ["O", 0.1431, 0.8688, 0.8375], ["O", 0.072, 0.8315, 0.6771], ["Al", 0.4132, 0.735, 0.7278], ["O", 0.7941, 0.5267, 0.8572], ["Al", 0.2139, 0.8519, 0.5176], ["O", 0.7949, 0.7779, 0.4719], ["Mg", 0.6981, 0.9501, 0.9021], ["O", 0.1162, 0.8254, 0.5636], ["Al", 0.952, 0.3619, 0.9251], ["O", 0.2092, 0.0947, 0.699], ["O", 0.885, 0.4318, 0.6223], ["O", 0.5699, 0.7416, 0.9546], ["O", 0.2529, 0.5304, 0.523], ["O", 0.5443, 0.7357, 0.6954], ["O", 0.2316, 0.0117, 0.525], ["O", 0.9065, 0.718, 0.6242], ["O", 0.3076, 0.5008, 0.9616], ["O", 0.5515, 0.0324, 0.8946], ["O", 0.87, 0.8162, 0.5436], ["O", 0.748, 0.5831, 0.9597], ["Al", 0.8567, 0.5814, 0.6621], ["Mg", 0.3577, 0.6196, 0.5615], ["Al", 0.4842, 0.838, 0.5562], ["Al", 0.7317, 0.0526, 0.6433], ["O", 0.1437, 0.6113, 0.8494], ["O", 0.2797, 0.2427, 0.5562], ["Al", 0.118, 0.591, 0.506], ["Mg", 0.9592, 0.9077, 0.8225], ["O", 0.7662, 0.3161, 0.7995], ["O", 0.7471, 0.9268, 0.9605], ["O", 0.6948, 0.5852, 0.6517], ["Mg", 0.8326, 0.2613, 0.7119], ["Al", 0.503, 0.6472, 0.801], ["Mg", 0.1795, 0.1725, 0.9202], ["Al", 0.25, 0.2771, 0.8056], ["Mg", 0.6009, 0.57, 0.5973], ["O", 0.2567, 0.0418, 0.9513], ["O", 0.0076, 0.5994, 0.5478], ["Mg", 0.4767, 0.6629, 0.8994], ["O", 0.5203, 0.255, 0.5427], ["O", 0.0934, 0.094, 0.8717], ["O", 0.7239, 0.5942, 0.5512], ["Mg", 0.6815, 0.4544, 0.7641], ["O", 0.3052, 0.7706, 0.69], ["O", 0.622, 0.1242, 0.9848], ["O", 0.6106, 0.383, 0.6241], ["Al", 0.4605, 0.0459, 0.6165], ["Al", 0.3017, 0.1309, 0.7425], ["O", 0.4031, 0.2506, 0.8332], ["Al", 0.3673, 0.3939, 0.9279], ["O", 0.7854, 0.4381, 0.7076], ["Al", 0.7589, 0.3682, 0.8536], ["Al", 0.242, 0.7481, 0.8577], ["O", 0.2871, 0.2628, 0.4738], ["O", 0.6193, 0.2992, 0.8653]]}, "definitions": "The barrier for holes is the channel's valence edge less the insulator's, and that for electrons is the insulator's conduction edge less the channel's. By our own rule, the glass's valence edge passes over one filled level for every 20 anions, which in oxides usually puts it 0.2 to 0.7 eV under the highest, and with nitrogen can put it further. Its conduction edge passes over up to as many empty levels that are spread over fewer than ten atoms.", "run_times": ["r²SCAN and HSE06 on the channel's crystal in our DFT code (8 atoms): 26 s on 16 vCPUs (Intel Xeon).", "melt, quench and vibrations of the glass with PET-MAD, 6 runs (131 atoms): 1,795 to 3,274 s each on 4 vCPUs (AMD EPYC, Intel Xeon).", "r²SCAN relaxation of the glass in our DFT code, 6 runs (131 atoms): 74 to 202 s each on 16 vCPUs (AMD EPYC, Intel Xeon).", "levels of the glass in our DFT code, once with HSE06 and twice with dielectric-dependent PBE0, 6 runs (131 atoms): 227 to 406 s each on 16 vCPUs (AMD EPYC).", "melt and quench of the insulator on the channel with PET-MAD, 10 runs (242 atoms): 695 to 1,437 s each on 16 vCPUs (AMD EPYC, Intel Xeon).", "r²SCAN relaxation of the stack in our DFT code, 10 runs (242 atoms): 74 to 176 s each on 16 vCPUs (AMD EPYC)."]}